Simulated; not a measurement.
{"series": "A free film of tetragonal (P4₂/nmc) HfO2 with (001) faces, 2 layers of cations thick, bare", "what_changes": "the strain", "about": "These values are gathered from the members' own records, and the series may have further members that aren't given here. A pair of members is compared in the methods that have both. The methods disagree on it if two put it in opposite orders, each by more than any stated margin, and it's otherwise too close to tell if one is within that margin. Signs are counted likewise. A percentage is null where the mean size is within the margin. Agreement between methods doesn't show that they're right.", "quantities": [{"quantity": "the mean surface energy of its two faces, in J/m²", "methods_and_checks": ["Single points, in VASP unless another code is named, on r²SCAN+rVV10 structures that the learned potential PET-MAD searched, at 0 K with static nuclei. One-shot HSE06 is HSE06's energy and levels on r²SCAN+rVV10's orbitals, without self-consistency. r²SCAN+rVV10's bare surface energies, as means over Wulff shapes, against 17 measured on oxides, nearly all by calorimetry on powders: 28% off on average (our mark is 25%), and 7 are too large in size; the changes between them are 79% off (mark 50%), and 37 of 49 go the right way. This missed our marks. The measurements disagree too: monoclinic ZrO2 has 3.45 J/m² by its heat of solution (Radha et al., 2009), and 1.93 by that of adsorbing water (Drazin and Castro, 2015). r²SCAN+rVV10's shifts of the outer atoms, against 18 from diffraction on TiO2, Al2O3, MgO and ZnO: 64% off on average (our mark is 40%), and 12 are too large in size; 16 of 18 have the right sign. This missed our marks. A search with twice the effort, from another seed, found a lower form, by over 0.02 J/m², in 0 of 40 bare films that keep their phase. The largest gain was 0.00 J/m², or 0% of their mean surface energy. The records give the forms so found, but a film with no such start may have missed as much."], "members": [{"member": "at its crystal's own lattice", "note": "It keeps its phase only while its symmetry is held.", "r²SCAN+rVV10": 1.633, "r²SCAN": 1.376, "PBEsol": 1.327, "LDA": 1.609, "one-shot HSE06": 1.222, "HSE06": 1.218}, {"member": "with its lattice free", "r²SCAN+rVV10": 1.016, "r²SCAN": 0.763, "PBEsol": 0.719, "LDA": 0.979, "one-shot HSE06": 0.594, "HSE06": 0.594}], "agreement": {"margin": 0.02, "all methods": {"on_each_member's_sign": {"agree": 2, "disagree": 0}, "on_each_pair's_order": {"agree": 1, "disagree": 0}}, "r²SCAN against r²SCAN+rVV10": {"on_each_member's_sign": {"agree": 2, "disagree": 0}, "on_each_pair's_order": {"agree": 1, "disagree": 0}, "mean_difference": -0.255, "mean_absolute_difference_as_percent_of_the_mean_size": 19.3, "mean_absolute_difference_in_changes_between_members_as_percent_of_their_mean_size": 0.6}, "PBEsol against r²SCAN+rVV10": {"on_each_member's_sign": {"agree": 2, "disagree": 0}, "on_each_pair's_order": {"agree": 1, "disagree": 0}, "mean_difference": -0.302, "mean_absolute_difference_as_percent_of_the_mean_size": 22.8, "mean_absolute_difference_in_changes_between_members_as_percent_of_their_mean_size": 1.5}, "LDA against r²SCAN+rVV10": {"on_each_member's_sign": {"agree": 2, "disagree": 0}, "on_each_pair's_order": {"agree": 1, "disagree": 0}, "mean_difference": -0.0305, "mean_absolute_difference_as_percent_of_the_mean_size": 2.3, "mean_absolute_difference_in_changes_between_members_as_percent_of_their_mean_size": 2.1}, "one-shot HSE06 against r²SCAN+rVV10": {"on_each_member's_sign": {"agree": 2, "disagree": 0}, "on_each_pair's_order": {"agree": 1, "disagree": 0}, "mean_difference": -0.417, "mean_absolute_difference_as_percent_of_the_mean_size": 31.4, "mean_absolute_difference_in_changes_between_members_as_percent_of_their_mean_size": 1.8}, "HSE06 against r²SCAN+rVV10": {"on_each_member's_sign": {"agree": 2, "disagree": 0}, "on_each_pair's_order": {"agree": 1, "disagree": 0}, "mean_difference": -0.419, "mean_absolute_difference_as_percent_of_the_mean_size": 31.6, "mean_absolute_difference_in_changes_between_members_as_percent_of_their_mean_size": 1.1}}}, {"quantity": "the film's energy over the compound's usual crystal, in meV per cation", "methods_and_checks": ["Single points, in VASP unless another code is named, on r²SCAN+rVV10 structures that the learned potential PET-MAD searched, at 0 K with static nuclei. One-shot HSE06 is HSE06's energy and levels on r²SCAN+rVV10's orbitals, without self-consistency. r²SCAN+rVV10's bare surface energies, as means over Wulff shapes, against 17 measured on oxides, nearly all by calorimetry on powders: 28% off on average (our mark is 25%), and 7 are too large in size; the changes between them are 79% off (mark 50%), and 37 of 49 go the right way. This missed our marks. The measurements disagree too: monoclinic ZrO2 has 3.45 J/m² by its heat of solution (Radha et al., 2009), and 1.93 by that of adsorbing water (Drazin and Castro, 2015). r²SCAN+rVV10's shifts of the outer atoms, against 18 from diffraction on TiO2, Al2O3, MgO and ZnO: 64% off on average (our mark is 40%), and 12 are too large in size; 16 of 18 have the right sign. This missed our marks. A search with twice the effort, from another seed, found a lower form, by over 0.02 J/m², in 0 of 40 bare films that keep their phase. The largest gain was 0.00 J/m², or 0% of their mean surface energy. The records give the forms so found, but a film with no such start may have missed as much."], "members": [{"member": "at its crystal's own lattice", "note": "It keeps its phase only while its symmetry is held.", "r²SCAN+rVV10": 1423.4, "r²SCAN": 1239.3, "PBEsol": 1187.9, "LDA": 1391.2, "one-shot HSE06": 1124.6, "HSE06": 1121.4}, {"member": "with its lattice free", "r²SCAN+rVV10": 933.5, "r²SCAN": 753.0, "PBEsol": 704.9, "LDA": 891.6, "one-shot HSE06": 626.6, "HSE06": 625.7}], "agreement": {"margin": 8.0, "all methods": {"on_each_member's_sign": {"agree": 2, "disagree": 0}, "on_each_pair's_order": {"agree": 1, "disagree": 0}}, "r²SCAN against r²SCAN+rVV10": {"on_each_member's_sign": {"agree": 2, "disagree": 0}, "on_each_pair's_order": {"agree": 1, "disagree": 0}, "mean_difference": -182.0, "mean_absolute_difference_as_percent_of_the_mean_size": 15.5, "mean_absolute_difference_in_changes_between_members_as_percent_of_their_mean_size": 0.7}, "PBEsol against r²SCAN+rVV10": {"on_each_member's_sign": {"agree": 2, "disagree": 0}, "on_each_pair's_order": {"agree": 1, "disagree": 0}, "mean_difference": -232.0, "mean_absolute_difference_as_percent_of_the_mean_size": 19.7, "mean_absolute_difference_in_changes_between_members_as_percent_of_their_mean_size": 1.4}, "LDA against r²SCAN+rVV10": {"on_each_member's_sign": {"agree": 2, "disagree": 0}, "on_each_pair's_order": {"agree": 1, "disagree": 0}, "mean_difference": -37.1, "mean_absolute_difference_as_percent_of_the_mean_size": 3.1, "mean_absolute_difference_in_changes_between_members_as_percent_of_their_mean_size": 2.0}, "one-shot HSE06 against r²SCAN+rVV10": {"on_each_member's_sign": {"agree": 2, "disagree": 0}, "on_each_pair's_order": {"agree": 1, "disagree": 0}, "mean_difference": -303.0, "mean_absolute_difference_as_percent_of_the_mean_size": 25.7, "mean_absolute_difference_in_changes_between_members_as_percent_of_their_mean_size": 1.7}, "HSE06 against r²SCAN+rVV10": {"on_each_member's_sign": {"agree": 2, "disagree": 0}, "on_each_pair's_order": {"agree": 1, "disagree": 0}, "mean_difference": -305.0, "mean_absolute_difference_as_percent_of_the_mean_size": 25.9, "mean_absolute_difference_in_changes_between_members_as_percent_of_their_mean_size": 1.2}}}, {"quantity": "the film's gap, in eV", "methods_and_checks": ["Single points, in VASP unless another code is named, on r²SCAN+rVV10 structures that the learned potential PET-MAD searched, at 0 K with static nuclei. One-shot HSE06 is HSE06's energy and levels on r²SCAN+rVV10's orbitals, without self-consistency. The crystals' ionisation energies in HSE06, one-shot or self-consistent, against 9 from photoemission on oxides and GaN: 7% off on average (our mark is 10%), and 3 are too large in size; the changes between them are 71% off (mark 50%), and 24 of 27 go the right way. This missed our marks. A search with twice the effort, from another seed, found a lower form, by over 0.02 J/m², in 0 of 40 bare films that keep their phase. The largest gain was 0.00 J/m², or 0% of their mean surface energy. The records give the forms so found, but a film with no such start may have missed as much. One-shot gaps are wider than self-consistent ones by 10% in TiO2, 32% in CeO2, and within 5% of them in our other compounds that had both."], "members": [{"member": "at its crystal's own lattice", "note": "It keeps its phase only while its symmetry is held.", "r²SCAN+rVV10": 4.5, "one-shot HSE06": 5.76, "HSE06": 5.64}, {"member": "with its lattice free", "r²SCAN+rVV10": 5.61, "one-shot HSE06": 6.91, "HSE06": 6.79}], "agreement": {"margin": 0.05, "all methods": {"on_each_member's_sign": {"agree": 2, "disagree": 0}, "on_each_pair's_order": {"agree": 1, "disagree": 0}}, "one-shot HSE06 against r²SCAN+rVV10": {"on_each_member's_sign": {"agree": 2, "disagree": 0}, "on_each_pair's_order": {"agree": 1, "disagree": 0}, "mean_difference": 1.28, "mean_absolute_difference_as_percent_of_the_mean_size": 25.3, "mean_absolute_difference_in_changes_between_members_as_percent_of_their_mean_size": 3.6}, "HSE06 against r²SCAN+rVV10": {"on_each_member's_sign": {"agree": 2, "disagree": 0}, "on_each_pair's_order": {"agree": 1, "disagree": 0}, "mean_difference": 1.16, "mean_absolute_difference_as_percent_of_the_mean_size": 22.9, "mean_absolute_difference_in_changes_between_members_as_percent_of_their_mean_size": 3.6}}}, {"quantity": "the crystal's ionisation energy through the film's faces, as their mean, in eV", "methods_and_checks": ["Single points, in VASP unless another code is named, on r²SCAN+rVV10 structures that the learned potential PET-MAD searched, at 0 K with static nuclei. One-shot HSE06 is HSE06's energy and levels on r²SCAN+rVV10's orbitals, without self-consistency. The crystals' ionisation energies in HSE06, one-shot or self-consistent, against 9 from photoemission on oxides and GaN: 7% off on average (our mark is 10%), and 3 are too large in size; the changes between them are 71% off (mark 50%), and 24 of 27 go the right way. This missed our marks. A search with twice the effort, from another seed, found a lower form, by over 0.02 J/m², in 0 of 40 bare films that keep their phase. The largest gain was 0.00 J/m², or 0% of their mean surface energy. The records give the forms so found, but a film with no such start may have missed as much. One-shot gaps are wider than self-consistent ones by 10% in TiO2, 32% in CeO2, and within 5% of them in our other compounds that had both."], "members": [{"member": "at its crystal's own lattice", "note": "It keeps its phase only while its symmetry is held.", "r²SCAN+rVV10": 7.64, "one-shot HSE06": 8.35, "HSE06": 8.37}, {"member": "with its lattice free", "r²SCAN+rVV10": 8.09, "one-shot HSE06": 8.81, "HSE06": 8.85}], "agreement": {"margin": 0.05, "all methods": {"on_each_member's_sign": {"agree": 2, "disagree": 0}, "on_each_pair's_order": {"agree": 1, "disagree": 0}}, "one-shot HSE06 against r²SCAN+rVV10": {"on_each_member's_sign": {"agree": 2, "disagree": 0}, "on_each_pair's_order": {"agree": 1, "disagree": 0}, "mean_difference": 0.715, "mean_absolute_difference_as_percent_of_the_mean_size": 9.1, "mean_absolute_difference_in_changes_between_members_as_percent_of_their_mean_size": 2.2}, "HSE06 against r²SCAN+rVV10": {"on_each_member's_sign": {"agree": 2, "disagree": 0}, "on_each_pair's_order": {"agree": 1, "disagree": 0}, "mean_difference": 0.745, "mean_absolute_difference_as_percent_of_the_mean_size": 9.5, "mean_absolute_difference_in_changes_between_members_as_percent_of_their_mean_size": 6.7}}}]}